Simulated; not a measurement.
{"formula": "NdCuSe2", "space_group": "P2_1/c", "property": "orbital make-up of the electronic states", "method": {"name": "r²SCAN, with Löwdin's projections of the states", "program": "our DFT code", "known_error": "In our tests on 61 crystals, our DFT code and VASP agreed within 0.05 eV on a centre and 1 point on a share nine times in ten, but another choice of orbitals often changes a share by 10 to 60% of itself, and typically moves a centre by 0.1 eV, or by 0.3 for an early metal's d and 0.7 for a metal's p."}, "notes": ["Our DFT code projects the states on free atoms' orbitals, made orthogonal by Löwdin's method, and our own script averages over energy, so counts and shares are approximate.", "A shell's centre is the mean energy of the middle 80% of its filled states, over all its element's atoms, and its marks are the means around their 10% and 90% points. Its count includes its share of the bonds, so a formally empty shell has one too.", "Energies are from the valence-band top, and states are counted down to −12 eV, or −17 for Nd 5d and Se 4p. A shell may have gaps between its marks, so its centre is a mean and needn't be a level. Weight in a distant band can pull a mark far out, and the centre too.", "The shares of the highest filled and the lowest empty state are means over any states that are degenerate with them. Those within 0.3 eV can differ, since a flatter band nearby can outweigh that state.", "The rest of the states lies in shells that aren't named, such as most elements' outer s, or in no orbital, as between the atoms. Most metals' empty p shells aren't projected on, so their neighbours' counts and shares take in part of that weight.", "The d shell of Nd is wide enough to take in part of the neighbours' states, so its weight in the filled states can be too high.", "These states are calculated without spin–orbit coupling, which would split Se 4p.", "The remaining notes are on the crystal's structure and ground state.", "Nd is calculated as trivalent, with its 4f electrons held in the core, so their moment and levels are left out. Its PAW file is pslibrary's, regenerated with an added f projector that was set by agreement with VASP.", "r²SCAN puts Cu's and Ag's filled d levels too high, so such a compound's gap is typically 0.6 to 1.1 eV too narrow, and can close."], "values": {"filled_shells": {"Nd 5d": {"electrons_per_atom": 1.9, "centre_eV": null, "lower_mark_eV": null, "upper_mark_eV": -1.1}, "Cu 3d": {"electrons_per_atom": 9.8, "centre_eV": -2.1, "lower_mark_eV": -3.6, "upper_mark_eV": -1.0}, "Se 4p": {"electrons_per_atom": 4.7, "centre_eV": -3.03, "lower_mark_eV": -4.8, "upper_mark_eV": -0.9}}, "shares_within_0.3_eV_of_the_valence_band_top_percent": {"Se 4p": 58, "Cu 3d": 34, "Nd 5d": 5, "the rest": 3}, "shares_within_0.3_eV_of_the_conduction_band_bottom_percent": {"Nd 5d": 55, "Se 4p": 11, "Cu 3d": 6, "the rest": 28}, "shares_of_the_highest_filled_state_percent": {"Se 4p": 66, "Cu 3d": 29, "Nd 5d": 3, "the rest": 2}, "shares_of_the_lowest_empty_state_percent": {"Nd 5d": 54, "Se 4p": 7, "Cu 3d": 6, "the rest": 33}}, "structure": {"cell": {"a": 6.748, "b": 7.478, "c": 7.182, "beta": 96.76}, "sites": [["Nd", "4e", 0.1926, 0.047, 0.2998], ["Cu", "4e", 0.4298, 0.6569, 0.4516], ["Se", "4e", 0.0834, 0.724, 0.4978], ["Se", "4e", 0.4058, 0.1134, 0.7219]], "relaxed_in": "r²SCAN", "starting_structure": "a measured one from the Crystallography Open Database"}, "ground_state": {"method": "r²SCAN", "program": "our DFT code", "energy_above_hull_meV_per_atom": 0, "magnetic_order_without_4f_moments": "none"}, "notes_on_the_results": {"notes": ["Part of Nd 5d lies far down, among the s bands, which pull its lower mark down to −10.8 eV, and can pull its centre too, which comes out at −3.53 eV, so neither is given as a value."]}, "run_times": {"this_property": ["Our DFT code, r²SCAN single point with density of states (16 atoms, 4×4×4 k-mesh, 576-point k-mesh for the density of states): 69 s on 16 vCPUs (AMD EPYC)."]}}